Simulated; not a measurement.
{"formula": "SrPt(PO4)2", "space_group": "C2/m", "property": "electronic permittivity and Born charges", "method": {"name": "HSE06 perturbation theory, with the ions held, on the structure from r²SCAN", "program": "dft", "known_error": "In our tests of HSE06 on 19 crystals without moments, the electronic permittivity was typically 2% from the measured one, and at worst 35% too low."}, "notes": ["The indices and the reflectance, at normal incidence, hold well below the gap and above the vibrations, and the polarisability is by Clausius and Mossotti's relation. A single permittivity is a mean over directions, and the single index and the reflectance follow from the mean electronic permittivity. The principal indices are listed lowest first, and the birefringence is their spread.", "Tensors have x along a and y in the plane of a and b, and a Born tensor is that of the atom at its site's listed position, with a row for each direction of the field. An element's sites are numbered in the structure's order.", "The structure's stability wasn't tested in HSE06.", "The values leave out spin–orbit coupling.", "The remaining notes are on the crystal's structure and ground state.", "In our tests on compounds of Rh, Ir, Pd, Pt or Au with oxygen or a halogen, the gap in r²SCAN was typically 30 to 50% narrower than HSE06's, which may itself be too wide."], "structure": {"cell": {"a": 7.9, "b": 5.192, "c": 7.467, "beta": 93.97}, "sites": [["Sr", "2a", 0, 0, 0], ["Pt", "2c", 0, 0, 0.5], ["P", "4i", 0.3707, 0, 0.7092], ["O", "4i", 0.2497, 0, 0.541], ["O", "4i", 0.3039, 0, 0.8933], ["O", "8j", 0.0132, 0.2554, 0.2997]], "relaxed_in": "r²SCAN", "starting_structure": "a calculated one, made by putting other elements into a structure from the Materials Project or the Crystallography Open Database and relaxing it with the learned potential PET-OMat"}, "values": {"electronic_permittivity": 3.33, "refractive_index": 1.82, "principal_refractive_indices": [1.77, 1.837, 1.865], "birefringence": 0.095, "reflectance_below_the_gap": 0.085, "electronic_polarisability_Å3_per_formula_unit": 15.9, "electronic_permittivity_tensor": [[3.31, 0, -0.11], [0, 3.48, 0], [-0.11, 0, 3.2]], "born_charges_e": [{"site": "Sr", "mean": 2.7, "tensor": [[2.38, 0, -0.07], [0, 2.21, 0], [-0.36, 0, 3.49]]}, {"site": "Pt", "mean": 3.27, "tensor": [[3.63, 0, -0.13], [0, 3.55, 0], [0.21, 0, 2.63]]}, {"site": "P", "mean": 4.07, "tensor": [[4.03, 0, 1.28], [0, 4.98, 0], [-0.78, 0, 3.18]]}, {"site": "O1", "mean": -1.6, "tensor": [[-2.69, 0, -1.61], [0, -0.87, 0], [-0.53, 0, -1.25]]}, {"site": "O2", "mean": -1.81, "tensor": [[-1.71, 0, 0.27], [0, -1.51, 0], [0.7, 0, -2.2]]}, {"site": "O3", "mean": -1.82, "tensor": [[-1.32, -0.92, 0.08], [-0.98, -2.74, 0.56], [0.35, 0.61, -1.39]]}]}, "ground_state": {"method": "r²SCAN", "program": "dft", "energy_above_hull_meV_per_atom": 0, "magnetic_order": "none"}, "run_times": {"this_property": ["HSE06 single point (12 atoms, 30 k-points): 6 s on 16 vCPUs (AMD EPYC).", "HSE06 DFPT permittivity and Born charges with their ground state (12 atoms, 30 k-points, further k-points of its own for the field's response): 36 s on 16 vCPUs (AMD EPYC).", "Together these used 11 vCPU-minutes."]}}